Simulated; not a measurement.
{"formula": "Hg2Cd", "space_group": "I4/mmm", "property": "Seebeck coefficient against doping and temperature", "of": {"carriers": "holes"}, "method": {"name": "Boltzmann equation at a constant relaxation time, on HSE06's bands with spin–orbit coupling, as our own script fitted them to its levels and r²SCAN's", "program": "The DFT code and BoltzTraP2 26.3.1", "known_error": "In our tests on five undoped semimetals at 300 K, it had the wrong sign in two, and missed the measured coefficients by 8 to 79 μV/K, while it gave another, Fe₂VAl, a false gap of about 1 eV. In later tests with the DFT code on ScAs and WSi₂, whose bands overlap by over 1 eV, it had the right signs, and missed their small coefficients by up to 7 μV/K. Our only test on a doped crystal whose bands overlap by over 0.1 eV in r²SCAN was Cu₃SbSe₄, which is really a semiconductor, and there it missed measured coefficients by up to 370 μV/K."}, "notes": ["Each mass is that of one parabolic band with as many holes and the same conductivity or Seebeck coefficient. Those are of the holes alone, and count the undoped crystal's own among them.", "The values without an axis are for grains of all orientations side by side.", "While one sign of carrier conducts, the coefficient depends on how the relaxation time changes with energy, and not on its length. The second set of values has scattering in proportion to the density of states, which in doped crystals missed measurements by more, nearly always falling short, and sometimes had the wrong sign. Among undoped semimetals it had the measured sign in CoSi, NbP, NbAs, TaAs and ScAs, but on r²SCAN's bands not in Fe₂VAl.", "Doping only moves the Fermi level in the static crystal's bands, which is crude at 10²¹ per cm³. Phonon drag and polarons are left out, and whether the crystal can be so doped or so heated isn't calculated."], "caution": "Some of these results are doubtful; see the notes after them.", "values": {"seebeck_coefficient_microvolt_per_K": null}, "structure": {"cell": {"a": 4.082, "c": 8.589}, "sites": [["Hg", "4e", 0, 0, 0.3328], ["Cd", "2a", 0, 0, 0]], "relaxed_in": "r²SCAN", "starting_structure": "a calculated one from the Materials Project"}, "ground_state": {"method": "r²SCAN", "program": "dft", "energy_above_hull_meV_per_atom": 8, "magnetic_order": "none"}, "notes_on_the_results": {"notes": ["The fit to HSE06's levels misses by more than our check allows. The interpolation misses further points by about 30 meV, which is more than our check allows. So the figures are only a guide, and aren't counted as this crystal's values.", "The bands are r²SCAN's, corrected by a fit to HSE06's own levels at 74 k-points. Near the edges the fit misses a point that is left out of it by about 191 meV, on average.", "The bands have an overlap of 4.39 eV, against an overlap of 3.75 eV in r²SCAN with spin–orbit coupling. A narrow gap or an overlap can change much with the method, and these results with it.", "Within 0.3 eV of their top, the valence bands have maxima at a point near k = (0, 0, 0.19) (2 valleys). Here k is in the reciprocal axes of the conventional cell. Near the valence band's top the fit misses one of HSE06's own levels by 64 meV, so a valley there may be only the fit's, and the holes' masses and coefficients may be well off. Valleys with a barrier of under 15 meV between them count as one.", "BoltzTraP2 interpolated the bands from 844 k-points that symmetry leaves distinct, and misses further points in and around the overlap by about 30 meV.", "If the real crystal has a gap, even HSE06 may leave it too narrow or closed, since the structure was relaxed without one, which can move the bonds that set it.", "The undoped crystal's own electrons and holes change the coefficient by 10 μV/K or more up to 10²¹ per cm³ at 300 K, up to 10²¹ at 600 K and up to 10²¹ at 900 K, and the second set's often at heavier doping and lower temperature too. Those values hang on the overlap, and on giving electrons and holes the same relaxation time.", "The undoped values hang on the overlap, and the coefficient above all on the assumption that electrons and holes have the same relaxation time. At 600 and 900 K the two sets disagree even in its sign, so the bands alone don't settle it.", "The highest power factor is sought among the dopings of 10¹⁷ to 10²¹ per cm³ that give the coefficient the carriers' own sign, and leave the Fermi level within 0.5 eV of the overlap. At 300, 600 and 900 K it is still rising at one of those limits. At 300, 600 and 900 K its coefficient is under 100 μV/K in size, so the carriers' own conduction of heat would leave a poor thermoelectric.", "The remaining notes are on the crystal's structure and ground state.", "Learned potentials relaxed some other structures of this formula and put them higher, and DFT didn't calculate them, so one may still be lower."]}, "run_times": {"this_property": ["r²SCAN+SOC single point with band energies, 4 runs (3 atoms, 800 k-points): from 23 s (bands at 12 k-points) to 39 s (bands at 66 k-points) on 4 vCPUs (Intel Xeon), summing to 1.9 min.", "r²SCAN+SOC single point with band energies, 7 runs (3 atoms, 800 k-points): from 7 s to 19 s (both of those: bands at 133 k-points) on 16 vCPUs, summing to 86 s.", "Gaussian-process model of a hybrid's correction to the bands, 5 runs: 1 to 2 s each on 4 vCPUs (AMD EPYC), summing to 9 s.", "HSE06+SOC single point with band energies, 4 runs (3 atoms, 75 k-points, light settings): from 30 s (bands at 3 k-points) to 52 s (bands at 20 k-points) on 16 vCPUs (Intel Xeon), summing to 2.6 min.", "BoltzTraP2, band interpolation and Boltzmann transport (3 atoms, 6 bands, 844 irreducible k-points): 53 s on 4 vCPUs (AMD EPYC).", "BoltzTraP2, band interpolation and search for valleys (3 atoms, 6 bands, 844 irreducible k-points): 47 s on 4 vCPUs (AMD EPYC).", "Together these used 80 vCPU-minutes."]}}